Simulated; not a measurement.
{"formula": "Ba2NiRhIn6", "space_group": "R-3m", "property": "optical response and colour of a metal", "method": {"name": "r²SCAN", "program": "dft", "known_error": "In our tests on 21 metals, its reflectance near 633 nm missed the measured one by 4 percentage points in the median, but by 19 to 28 in copper, TiN and AuAl₂, and in an earlier test by 38 in VN."}, "notes": ["The spectrum is that of independent particles, without local fields or spin–orbit coupling. The free electrons' damping isn't calculated, but taken as 0.1 eV. The transitions between bands are smeared by 0.1 eV, and their lifetimes, which would smooth peaks and dips, are left out.", "A reflectance is a flat surface's at normal incidence, and the colour is that of its mirror reflection in daylight. They and ε are means over polarisations. The film is free-standing and has that mean ε, and the sunlight is AM1.5G. The sphere is far smaller than the wavelength, and a value for a range is a mean over photon energy.", "The lowest plasmon is taken as the first energy at which ε₁ rises through zero with an ε₂ under 2, or under 5 if that zero is sharp. The strongest peak of energy loss can lie far higher. Over 8 eV ε₁ often grazes zero, so the plasmon can be many eV wide, and another zero could have counted. Its energy hasn't been tested against measurement."], "values": {"unscreened_plasma_energy_of_free_electrons_eV": 2.36, "least_unscreened_plasma_energy_over_polarisations_eV": 2.27, "polarisation_of_plasmon_and_onset": "along c", "lowest_plasmon_eV": 10.95, "interband_onset_eV": null, "reflectance_percent": {"450 nm": 57, "550 nm": 57, "633 nm": 61, "650 nm": 61}, "permittivity_at_633_nm": {"ε1": -5.5, "ε2": 24}, "interband_ε2": {"0.5 eV": 22, "0.75 eV": 41, "1 eV": 42, "1.25 eV": 37, "1.5 eV": 33, "2 eV": 22, "3 eV": 13, "5 eV": 4.6}, "plasmonic_quality_−ε1/ε2_at_633_nm": 0.23, "colour_CIELAB": {"L*": 80, "a*": 2, "b*": 1, "C*": 2}, "sunlight_absorbed_by_an_opaque_piece_percent": 41, "daylight_through_a_10_nm_film_percent": 22, "width_of_hyperbolic_range_eV": 0.0, "absorption_of_a_small_sphere_in_water_um2_per_um3": {"400 to 700 nm": 15, "700 to 1350 nm": 3.8}, "mean_interband_ε2_from_800_to_2500_nm": 37}, "structure": {"cell": {"a": 7.2, "c": 17.887}, "sites": [["Ba", "6c", 0, 0, 0.2778], ["Ni", "3a", 0, 0, 0], ["Rh", "3b", 0, 0, 0.5], ["In", "18h", 0.1455, 0.8545, 0.1001]], "relaxed_in": "r²SCAN", "starting_structure": "a calculated one from the Alexandria database"}, "ground_state": {"method": "r²SCAN", "program": "dft", "energy_above_hull_meV_per_atom": 70, "magnetic_order": "none"}, "notes_on_the_results": {"notes": ["The free electrons' plasma energy is 2.36 eV (2.3 across c and 2.5 along c). The plasmon is given for light polarised along c, where the crystal conducts best. That polarisation's ε₁ first rises through zero at 0.32 eV, but with an ε₂ of 46 that is too damped to count as a plasmon. The lowest zero that is sharp, or has little loss, is the plasmon at 10.95 eV.", "Up to 8 eV, the mean ε₂ of the transitions between bands has a local peak of 42 at 0.9 eV. For light polarised along c, the ε₂ of the transitions between bands is already over 1 at 0.3 eV, the lowest energy that is looked at, so no onset is given. A clear window, in which it stays under 1 just above the plasmon, is looked for only where the plasmon lies under 5 eV.", "At 633 nm, depending on the polarisation, it reflects 62% across c and 58% along c, a contrast of 4 points.", "The absorption of a small sphere of it in water has no strong, clear peak between 0.5 and 5 eV, but rises to 106 μm² per μm³ by 5 eV. The sphere's plasmon needs ε₁ near −3.5 and a small ε₂.", "From 1.24 eV to 1.72 eV, ε₁ is negative for one polarisation and positive for another. But to count as hyperbolic it has to be larger in size than ε₂ in both, and no such range is 0.05 eV wide. Within that stretch it comes nearest at 1.59 eV, where ε is 5.7 + 35i across c and −4.4 + 28i along c."]}, "run_times": {"this_property": ["r²SCAN single point with independent-particle optics (10 atoms, 6×6×6 k-mesh, 161 bands, k·p interpolation between the k-points): 1.8 min on 4 vCPUs (AMD EPYC)."]}}